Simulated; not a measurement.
{"formula": "AgScF4", "space_group": "P2_1/c", "property": "band gap", "method": {"name": "HSE06, without phonons or spin–orbit coupling, but for the values that name the coupling", "program": "dft", "known_error": "In our tests on ten ionic halides to which it gave 4 to 6 eV, HSE06 was 1.1 to 2.6 eV narrower than the measured band gap."}, "notes": ["Coordinates of k are in the reciprocal axes of the conventional cell."], "structure": {"cell": {"a": 5.922, "b": 5.215, "c": 5.621, "beta": 99.43}, "sites": [["Ag", "2a", 0, 0, 0], ["Sc", "2d", 0.5, 0, 0.5], ["F", "4e", 0.1905, 0.1427, 0.3977], ["F", "4e", 0.3977, 0.6933, 0.2807]], "relaxed_in": "r²SCAN", "starting_structure": "a calculated one from the Alexandria database"}, "values": {"band_gap_eV": 4.25, "gap_type": "indirect", "valence_top_at": "zone-boundary point k = (0.5, 0, 0)", "conduction_bottom_at": "Γ", "least_direct_gap_eV": 4.38, "least_direct_gap_at": "Γ", "band_gap_with_spin_orbit_eV": 4.2}, "ground_state": {"method": "r²SCAN", "program": "dft", "energy_above_hull_meV_per_atom": 25, "band_gap_eV": 2.74, "magnetic_order": "none"}, "notes_on_the_results": {"notes": ["The gap with spin–orbit coupling is HSE06's, less the 0.05 eV that the coupling takes from the gap in r²SCAN on this structure."]}, "run_times": {"this_property": ["HSE06 single point with band energies (12 atoms, 54 k-points, bands at 6 k-points): 22 s on 16 vCPUs (AMD EPYC).", "r²SCAN+SOC single point with band energies (12 atoms, 54 k-points, with a search for the band edges over many further k-points): 12 s on 16 vCPUs (AMD EPYC).", "Together these used 9.1 vCPU-minutes.", "Of these, the runs added for a study of the band edges with spin–orbit coupling (methods run: r²SCAN+SOC) used 3.2 vCPU-minutes.", "A calculation may also rest on runs that weren't added for it."]}}